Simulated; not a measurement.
{"formula": "KCrF3", "space_group": "P4/mmm", "property": "refractive index and optical absorption", "method": {"name": "r²SCAN+U by independent particles, moved to HSE06's gap, without excitons, local fields, phonons or spin–orbit coupling", "program": "dft", "known_error": "We have no test on magnets, and in our tests on 54 other crystals with direct gaps over 1.2 eV, it missed the refractive index measured below the gap by 3% on average."}, "notes": ["The onsets share the error of HSE06's gap. In our tests on 44 magnetic insulators of 3d metals, HSE06 missed the measured gap, mostly an edge of absorption, by 0.7 eV on average, and was usually too wide.", "The remaining notes are on the crystal's structure and ground state.", "A measured crystal that otherwise matches it is reported with a distortion to a lower symmetry, which the calculated one lacks.", "In our tests on five chlorides and bromides, the gap in r²SCAN with a U was up to 1.5 eV too narrow. We have tested no fluoride, whose gap may be several eV too narrow.", "r²SCAN+U can choose the wrong magnetic order, or give one to a crystal that really has none."], "caution": "Some of these results are doubtful; see the notes after them.", "values": {"refractive_index_at_long_wavelengths": 1.48, "electronic_permittivity": 2.2, "refractive_index_at_589_nm": 1.5, "refractive_index_at_589_nm_by_polarisation": {"across c": 1.49, "along c": 1.51}, "birefringence_at_long_wavelengths": 0.019, "birefringence_at_589_nm": 0.023, "abbe_number": 59, "onset_of_direct_absorption_at_1_per_μm_eV": 3.92, "onset_above_band_gap_eV": 0.21, "onset_of_direct_absorption_at_10_per_μm_eV": 6.51, "direct_absorption_at_589_nm_per_μm": 0, "efficiency_of_an_ideal_solar_cell_0.5_μm_thick_by_direct_absorption_percent": 0.1}, "structure": {"cell": {"a": 3.988, "c": 4.566}, "sites": [["K", "1a", 0, 0, 0], ["Cr", "1d", 0.5, 0.5, 0.5], ["F", "1c", 0.5, 0.5, 0], ["F", "2e", 0, 0.5, 0.5]], "relaxed_in": "r²SCAN+U (U = 1 eV on Cr)", "starting_structure": "a calculated one from the Materials Project"}, "ground_state": {"method": "r²SCAN+U", "program": "dft", "energy_above_hull_meV_per_atom": 76, "magnetic_order": "antiferromagnetic"}, "notes_on_the_results": {"notes": ["Every transition is moved up by 2.04 eV, which makes the least direct gap 3.80 eV, as in HSE06. The band gap in HSE06 is 3.71 eV, and without phonons nothing is absorbed between the two.", "The transition across r²SCAN+U's least direct gap is forbidden or nearly so: its Kane energy 2|p|²/m is under 0.01 eV. No transition at that point up to 3.0 eV higher has a mean Kane energy of 1 eV.", "The polarisations' onsets lie close together: their spread, from where one reaches 1 per μm to where all do, is 0.07 eV.", "Up to 11 eV, the mean ε₂, smoothed by 0.1 eV, has peaks of 0.17 at 4.1 eV, 0.79 at 7.0 eV, 0.95 at 7.6 eV and 0.50 at 8.0 eV.", "The shift exceeds the gap that it corrects, so the strength of the absorption near the edge is uncertain. Where that absorption is strong, the index is uncertain too, even at long wavelengths. In a magnet one shift for all transitions is crude, and those within an ion's own shell, which colour many such crystals, are missing.", "The remaining notes are on the crystal's structure and ground state.", "Another structure of this formula, a measured one (COD 4124106) in space group C2/m, lies 33 meV per atom below the crystal.", "The lowest calculated mixture of competing phases rests on the fitted energy of Cr, with which that metal's compounds are usually off by 0.1 eV for each of its atoms, and seldom by over 0.3. Alloys and other metal-rich compounds of Cr are left out in r²SCAN+U, and one of them might lower the mixture.", "In rougher runs, whose k-points may differ, another magnetic order lies only 1.5 meV per Cr above the one that is given, and has a gap in r²SCAN+U that is about 0.4 eV narrower."]}, "run_times": {"this_property": ["HSE06 single point with band energies (10 atoms, 75 k-points, bands at 7 k-points, spin-polarised): 18 s on 16 vCPUs (AMD EPYC).", "r²SCAN+U single point with independent-particle optics (10 atoms, 576 k-points, 288-point k-mesh for the optics, 86 bands, k·p interpolation between the k-points, spin-polarised): 71 s on 4 vCPUs (AMD EPYC).", "r²SCAN+U single point with independent-particle optics (10 atoms, 576 k-points, 1 k-point for the optics, 25 empty bands, spin-polarised): 54 s on 4 vCPUs (AMD EPYC).", "Together these used 13 vCPU-minutes."]}}